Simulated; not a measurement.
{"formula": "Sc4AlGe7", "space_group": "I-4m2", "property": "relaxed structure and formation energy", "method": {"name": "r²SCAN", "program": "dft", "known_error": "On alloys and other crystals with few anions or none in our tests, it missed measured formation enthalpies by 0.05 eV per atom and volumes by 1.5% on average. Its competing phases and elements may have used any of our builds. Put on one zero, their energies agreed within 0.13 meV per atom in nine of ten, but about one magnetic run in fifty ended in another state."}, "notes": ["A learned potential took the relaxation's first steps, and DFT finished it. No distortion of lower symmetry was looked for, except any that an order of spins or orbitals brings, so the crystal may be unstable against one.", "The hull is built from a list of measured and predicted phases of these elements, in the same method. Most of those were relaxed by a learned potential and then loosely by DFT, which in a few left the potential's cell as it was.", "In our tests the cohesive energies of 22 transition metals missed by 0.4 eV per atom on average, and a compound carries its elements' errors in proportion.", "The states at the Fermi level are averaged over about 0.1 eV.", "A label such as Sc1 counts that element's sites, in the structure's order.", "The formation energy is relative to hcp Sc (ferromagnetic in r²SCAN, unlike the real metal; the moments lower that metal by about 40 meV per Sc atom), fcc Al and diamond Ge.", "Our list of phases has no other structure of this formula, so none was compared."], "values": {"formation_energy_eV_per_atom": -0.562, "energy_above_hull_meV_per_atom": 45, "cohesive_energy_eV_per_atom": 4.47, "band_gap_eV": 0.0, "states_at_fermi_level_per_eV_per_atom": 0.41, "unenhanced_sommerfeld_coefficient_mJ_per_K2_per_mol_of_atoms": 0.97, "density_g_per_cm3": 5.4, "volume_Å3_per_atom": 18.33, "magnetic_order": "none", "dimensions_of_bonding": 3, "is_polar": false, "nearest_neighbours_Å": {"Ge–Ge": 2.59, "Al–Ge": 2.71, "Sc–Ge": 2.76}, "neighbours": {"Sc1": "10 Ge (4 at 2.82, 4 at 2.92 and 2 at 3.16 Å) and 2 Sc at 3.56 Å", "Sc2": "8 Ge (4 at 2.76, 2 at 2.94 and 2 at 2.96 Å), 2 Al at 2.96 Å and 2 Sc at 3.56 Å", "Al": "4 Ge at 2.71 Å and 4 Sc at 2.96 Å", "Ge1": "4 Al at 2.71 Å and 4 Sc at 2.96 Å", "Ge2 and Ge3": "4 Ge at 2.71 Å and 4 Sc at 2.92 Å", "Ge4": "2 Ge at 2.59 Å and 6 Sc (4 at 2.82 and 2 at 2.94 Å)", "Ge5": "2 Ge at 2.59 Å and 6 Sc (4 at 2.76 and 2 at 3.16 Å)"}, "shortest_distances_of_other_pairs_Å": {"Al–Al": 3.84}, "lowest_mixture_of_other_formulas": [{"formula": "ScGe", "space_group": "Cmcm", "share_of_atoms": 0.5, "formation_energy_eV_per_atom": -0.895, "structure_is_from": "the Materials Project"}, {"formula": "ScAlGe", "space_group": "Cmcm", "share_of_atoms": 0.25, "formation_energy_eV_per_atom": -0.639, "structure_is_from": "the Materials Project"}, {"formula": "Ge", "share_of_atoms": 0.25}], "energy_above_that_mixture_meV_per_atom": 45}, "structure": {"cell": {"a": 3.838, "c": 29.854}, "sites": [["Sc", "4e", 0, 0, 0.1761], ["Sc", "4f", 0, 0.5, 0.0756], ["Al", "2a", 0, 0, 0], ["Ge", "2b", 0, 0, 0.5], ["Ge", "2c", 0, 0.5, 0.25], ["Ge", "2d", 0, 0.5, 0.75], ["Ge", "4e", 0, 0, 0.3497], ["Ge", "4f", 0, 0.5, 0.592]], "relaxed_in": "r²SCAN", "before_relaxation": {"source": "a calculated one, made by putting other elements into a structure from the Materials Project or the Crystallography Open Database and relaxing it with the learned potential PET-OMat", "space_group": "I-4m2", "cell": {"a": 3.872, "c": 29.747}, "sites": [["Sc", "4e", 0, 0, 0.1755], ["Sc", "4f", 0, 0.5, 0.0766], ["Al", "2a", 0, 0, 0], ["Ge", "2b", 0, 0, 0.5], ["Ge", "2c", 0, 0.5, 0.25], ["Ge", "2d", 0, 0.5, 0.75], ["Ge", "4e", 0, 0, 0.347], ["Ge", "4f", 0, 0.5, 0.592]]}}, "notes_on_the_results": {"notes": ["No lower state came from starting with parallel or opposed spins."]}, "run_times": {"relaxation_and_ground_state": ["The learned potential PET-MAD, first guess at the structure, which DFT may not use (12 atoms): 12 s on 4 vCPUs (AMD EPYC).", "r²SCAN single point, 8 runs (12 atoms): from 12 s (200 k-points, light settings) to 29 s (243 k-points, spin-polarised, light settings) on 4 vCPUs (AMD EPYC), summing to 3.0 min.", "r²SCAN single point, 4 runs (spin-polarised, light settings): from 8 s (12 atoms, 243 k-points) to 28 s (24 atoms, 100 k-points) on 16 vCPUs (AMD EPYC), summing to 71 s.", "r²SCAN relaxation (12 atoms, 200 k-points, 6 steps): 17 s on 16 vCPUs (AMD EPYC).", "r²SCAN single point with band energies (12 atoms, 200 k-points, bands at 119 k-points): 14 s on 16 vCPUs (AMD EPYC).", "Together these used 40 vCPU-minutes."]}}